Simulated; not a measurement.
{"formula": "Cu4Ag3", "space_group": "C2/m", "property": "plasma frequency and Fermi velocity", "method": {"name": "r²SCAN", "program": "The DFT code and BoltzTraP2 26.3.1", "known_error": "In our tests on 28 metals, its plasma frequencies missed the measured ones by 13% in the median and were mostly too high, most of all in the magnets Fe and FeSn, at 1.7 and 2.6 times the measured."}, "notes": ["BoltzTraP2 interpolated the bands from 12331 irreducible k-points. The sums over the Fermi surface are at 300 K, without spin–orbit coupling. The plasma frequency is Drude's, unscreened. All electrons are taken to have one mean free path λ, which isn't calculated. Correlations that make electrons heavier are left out."], "structure": {"cell": {"a": 9.474, "b": 2.813, "c": 7.353, "beta": 92.39}, "sites": [["Cu", "4i", 0.1449, 0, 0.4605], ["Cu", "4i", 0.4609, 0, 0.3078], ["Ag", "2a", 0, 0, 0], ["Ag", "4i", 0.2651, 0, 0.824]], "relaxed_in": "r²SCAN", "starting_structure": "a calculated one from the Open Quantum Materials Database"}, "values": {"plasma_frequency_eV": 8.15, "rms_fermi_velocity_1e5_m_per_s": 11.3, "resistivity_times_mean_free_path_1e-16_ohm_m2": 8.61, "lowest_plasma_frequency_eV": 7.99, "highest_plasma_frequency_eV": 8.3, "resistivity_times_mean_free_path_along_best_axis_1e-16_ohm_m2": 8.24, "resistivity_times_mean_free_path_along_worst_axis_1e-16_ohm_m2": 9.26}, "ground_state": {"method": "r²SCAN", "program": "dft", "energy_above_hull_meV_per_atom": 80, "magnetic_order": "none"}, "notes_on_the_results": {"notes": ["The plasma frequency is 8.30 eV at 6° from a, 8.14 along b and 7.99 at 6° from the normal to the ab plane, with a root mean square of 8.15. On their own k-mesh, these sums have 0.28 states per eV and atom at the Fermi level.", "The resistivity times λ is 8.24 × 10⁻¹⁶ Ω m² along b, 8.39 at 11° from a and 9.26 at 11° from the normal to the ab plane, with a harmonic mean of 8.61."]}, "run_times": {"this_property": ["r²SCAN single point with band energies, 24 runs (7 atoms, 432 k-points): from 5 s (bands at 216 k-points) to 28 s (bands at 1,028 k-points) on 16 vCPUs, summing to 6.1 min.", "BoltzTraP2, band interpolation and Boltzmann transport, 3 runs (7 atoms, 5 bands): from 12 s (614 irreducible k-points) to 23 s (1,573 irreducible k-points) on 4 vCPUs (AMD EPYC), summing to 48 s.", "BoltzTraP2, band interpolation and Boltzmann transport, 2 runs (7 atoms, 5 bands): 47 s (4,446 irreducible k-points) and 6.8 min (12,331 irreducible k-points) on 32 vCPUs (AMD EPYC).", "Together these used 5.7 vCPU-hours."]}}